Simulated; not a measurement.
{"formula": "KTh2(PO4)3", "space_group": "C2/c", "property": "Bader charges", "method": {"name": "r²SCAN, with Bader's analysis of the density", "program": "our DFT code", "known_error": "In our tests on over 100 crystals, our DFT code's and VASP's mean charges of an element differed by 0.01 e in the median, and by about 0.3 e at most, in perchlorates, where our DFT code's match a calculation with all the electrons."}, "notes": ["A Bader charge is not an oxidation state: in a salt it's usually smaller, and in an alloy it also counts how the atoms share the space.", "Our own script averages the atoms' charges, and gives any maximum of the density on a bond between two like atoms of a non-metal or metalloid to those atoms.", "The values leave out spin–orbit coupling.", "The remaining notes are on the crystal's structure and ground state.", "The gap in r²SCAN is typically 20 to 30% too narrow, by our tests."], "structure": {"cell": {"a": 17.691, "b": 6.862, "c": 8.155, "beta": 101.89}, "sites": [["K", "4e", 0, 0.0993, 0.25], ["Th", "8f", 0.1538, 0.4071, 0.0341], ["P", "4e", 0, 0.5995, 0.25], ["P", "8f", 0.1903, 0.0882, 0.6847], ["O", "8f", 0.0256, 0.2787, 0.9093], ["O", "8f", 0.0714, 0.4697, 0.2457], ["O", "8f", 0.1419, 0.0967, 0.1569], ["O", "8f", 0.154, 0.2534, 0.5713], ["O", "8f", 0.2027, 0.151, 0.8723], ["O", "8f", 0.2249, 0.4523, 0.3296]], "relaxed_in": "r²SCAN", "starting_structure": "a measured one from the Crystallography Open Database"}, "values": {"mean_charges_e": {"K": 0.9, "Th": 2.95, "P": 3.88, "O": -1.54}, "mean_basin_volumes_Å3": {"K": 20.5, "Th": 16.8, "P": 2.8, "O": 15.0}}, "ground_state": {"method": "r²SCAN", "program": "our DFT code", "energy_above_hull_meV_per_atom": 0, "magnetic_order": "none"}, "run_times": {"this_property": ["Our DFT code, r²SCAN single point with Bader charges (36 atoms, 100 k-points): 28 s on 16 vCPUs (AMD EPYC)."]}}